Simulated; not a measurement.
{"formula": "Ba2BiZnS5", "space_group": "Cmc2_1", "property": "relaxed structure and formation energy", "method": {"name": "r²SCAN+rVV10", "program": "dft", "known_error": "On compounds with a large volume per atom in our tests, it missed measured formation enthalpies by 0.06 eV per atom and volumes by 1.7% on average. Its competing phases and elements may have used any of our builds. Put on one zero, their energies agreed within 0.13 meV per atom in nine of ten, but about one magnetic run in fifty ended in another state."}, "notes": ["A learned potential took the relaxation's first steps, and DFT finished it. No distortion of lower symmetry was looked for, except any that an order of spins or orbitals brings, so the crystal may be unstable against one.", "The values with spin–orbit coupling rest on a further run, with no atom moved. All the others leave it out. In our tests on four compounds of Pb, formation energies lay 0.12 eV per atom below measured enthalpies on average without the coupling, and 0.03 below with it.", "The hull is built from a list of measured and predicted phases of these elements, in the same method. Most of those were relaxed by a learned potential and then loosely by DFT, which in a few left the potential's cell as it was.", "Without spin–orbit coupling, which lowers free atoms of Tl, Pb, Bi and Po, the cohesive energy is too high.", "The states at the Fermi level are averaged over about 0.1 eV.", "A label such as Ba1 counts that element's sites, in the structure's order.", "Our list of phases has no other structure of this formula, so none was compared."], "values": {"formation_energy_eV_per_atom": -1.38, "energy_above_hull_meV_per_atom": 95, "cohesive_energy_eV_per_atom": 4.05, "band_gap_eV": 0.0, "states_at_fermi_level_per_eV_per_atom": 0.56, "unenhanced_sommerfeld_coefficient_mJ_per_K2_per_mol_of_atoms": 1.33, "density_g_per_cm3": 5.04, "volume_Å3_per_atom": 25.96, "magnetic_order": "none", "formation_energy_with_spin_orbit_eV_per_atom": -1.342, "band_gap_with_spin_orbit_eV": 0.0, "states_at_fermi_level_with_spin_orbit_per_eV_per_atom": 0.56, "dimensions_of_bonding": 3, "is_polar": true, "nearest_neighbours_Å": {"Zn–S": 2.28, "Bi–S": 2.61, "Ba–S": 3.06}, "neighbours": {"Ba1": "8 S at 3.09 to 3.44 Å", "Ba2": "8 S (7 at 3.06 to 3.33 and 1 at 3.87 Å) [1 more S at 4.26 Å]", "Bi": "6 S at 2.61 to 2.90 Å [BiS₆ octahedron, uneven bonds, angles 82 to 97°]", "Zn": "4 S (1 at 2.28, 2 at 2.37 and 1 at 2.45 Å) [ZnS₄ tetrahedron, angles 102 to 120°]", "S1": "2 Zn at 2.37 Å (120° apart), 1 Bi at 2.90 Å and 2 Ba at 3.43 and 3.87 Å", "S2": "2 Bi at 2.76 Å (97° apart) and 3 Ba (1 at 3.19 and 2 at 3.22 Å)", "S3": "1 Zn at 2.45 Å, 2 Bi at 2.83 Å and 3 Ba (1 at 3.33 and 2 at 3.44 Å)", "S4": "1 Bi at 2.61 Å and 4 Ba (2 at 3.16 and 2 at 3.18 Å)", "S5": "1 Zn at 2.28 Å and 4 Ba (2 at 3.06 and 2 at 3.09 Å)"}, "shortest_distances_of_other_pairs_Å": {"Bi–Zn": 3.61, "Ba–Zn": 3.82}, "lowest_mixture_of_other_formulas": [{"formula": "Ba2ZnS3", "space_group": "Pnma", "share_of_atoms": 0.417, "formation_energy_eV_per_atom": -1.981, "structure_is_from": "the Materials Project"}, {"formula": "BaBi2S4", "space_group": "P-6", "share_of_atoms": 0.389, "formation_energy_eV_per_atom": -1.084, "structure_is_from": "the Materials Project"}, {"formula": "BaS3", "space_group": "P-42_1m", "share_of_atoms": 0.111, "formation_energy_eV_per_atom": -1.321, "structure_is_from": "the Materials Project"}, {"formula": "ZnS", "space_group": "F-43m", "share_of_atoms": 0.083, "formation_energy_eV_per_atom": -0.973, "structure_is_from": "the Materials Project"}], "energy_above_that_mixture_meV_per_atom": 95}, "structure": {"cell": {"a": 4.122, "b": 17.657, "c": 12.844}, "sites": [["Ba", "4a", 0, 0.109, 0], ["Ba", "4a", 0, 0.1293, 0.3646], ["Bi", "4a", 0, 0.2038, 0.6637], ["Zn", "4a", 0, 0.4482, 0.2623], ["S", "4a", 0, 0.0394, 0.672], ["S", "4a", 0, 0.2892, 0.0214], ["S", "4a", 0, 0.3143, 0.3127], ["S", "4a", 0, 0.3511, 0.68], ["S", "4a", 0, 0.4926, 0.9199]], "relaxed_in": "r²SCAN+rVV10", "before_relaxation": {"source": "a calculated one from the Alexandria database", "space_group": "Cmc2_1", "cell": {"a": 4.159, "b": 17.933, "c": 13.105}, "sites": [["Ba", "4a", 0, 0.1088, 0], ["Ba", "4a", 0, 0.1295, 0.3603], ["Bi", "4a", 0, 0.2036, 0.6596], ["Zn", "4a", 0, 0.4469, 0.2598], ["S", "4a", 0, 0.0394, 0.6704], ["S", "4a", 0, 0.2884, 0.0174], ["S", "4a", 0, 0.3144, 0.3071], ["S", "4a", 0, 0.3505, 0.6772], ["S", "4a", 0, 0.4932, 0.9156]]}}, "notes_on_the_results": {"notes": ["Through its 8 S, Ba1 shares faces with 3 Ba, edges with 3 Ba, 3 Bi and 2 Zn, and corners with 4 Ba, 3 Bi and 2 Zn. Through its 8 S, Ba2 shares faces with 3 Ba, edges with 3 Ba, 3 Bi and 2 Zn, and corners with 4 Ba, 3 Bi and 1 Zn. Through its 6 S, Bi shares edges with 6 Ba, 2 Bi and 2 Zn, and corners with 6 Ba. Through its 4 S, Zn shares edges with 4 Ba and 2 Bi, and corners with 3 Ba and 2 Zn (Zn–S–Zn 120°).", "The formation energy is relative to bcc Ba, rhombohedral Bi, hcp Zn and orthorhombic S₈.", "Weak moments appear on a coarse mesh of k-points, but not on the finest."]}, "run_times": {"relaxation_and_ground_state": ["The learned potential PET-MAD, first guess at the structure, which DFT may not use (18 atoms): 13 s on 4 vCPUs (Intel Xeon).", "r²SCAN+rVV10 single point (18 atoms, 20 k-points, spin-polarised): 64 s on 4 vCPUs (Intel Xeon).", "r²SCAN+rVV10 single point, 13 runs: from 7 s (18 atoms, 80 k-points, light settings) to 90 s (18 atoms, 180 k-points, spin-polarised) on 16 vCPUs, summing to 6.2 min.", "r²SCAN+rVV10 relaxation (18 atoms, 120 k-points, spin-polarised, 7 steps): 1.9 min on 16 vCPUs (Intel Xeon).", "r²SCAN+rVV10 single point with band energies (18 atoms, 120 k-points, bands at 122 k-points): 36 s on 16 vCPUs (AMD EPYC).", "r²SCAN+rVV10 single point with density of states (18 atoms, 81 k-points, 648-point k-mesh for the density of states): 26 s on 16 vCPUs (AMD EPYC).", "r²SCAN+rVV10+SOC single point with density of states (18 atoms, 81 k-points, 648-point k-mesh for the density of states): 97 s on 16 vCPUs (AMD EPYC).", "Together these used 3.0 vCPU-hours."]}}